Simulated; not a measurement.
{"property": "core-level binding energies and their shifts (XPS)", "surface": "bare NiSi(010), in the setting Pnma, whose b is the shortest axis", "species": "HNEt2 (diethylamine), adsorbed whole. Its N is bonded to 1 Si of the surface.", "structure_from": "r²SCAN+rVV10 in our DFT code relaxed it, after a search with a learned potential. It's the lowest structure found in which the adsorbate stays whole, and its reactions, which may lead lower, weren't searched for. In that functional it lies at -1.84 eV from the clean slab and the free adsorbate.", "series": ["Core levels after adsorption of the secondary amines on bare NiSi(010), in the setting Pnma, whose b is the shortest axis, changing the alkyl groups", "Core levels after adsorption of HNEt2 on bare silicides and aluminides, changing the compound"], "slab": "The slab was cut from the bulk crystal, with 5 atomic layers. The lowest 2 are held at the bulk's places. Here its cell has 40 Ni, 40 Si, 4 C, N and 11 H in all, on 1.13 nm², which makes 0.89 of the added species per nm². This five-layer slab takes a (1×2) distortion of up to 0.5 Å, which is calculated and not a measured one, and an adsorbate can change it. The clean face is metastable, as a rearranged form of a slab of 80 atoms lies about 0.1 eV lower in r²SCAN+rVV10.", "definition": "A binding energy is the energy that takes one electron out of that atom's core shell, with the other electrons relaxed and the nuclei held, as in the main line of an X-ray photoelectron spectrum (XPS). It counts from the Fermi level. For a shift from a gas, the clean face's work function is added. A shift is this line less the other, so that a positive one is a higher binding energy. Its initial-state part is the change in the depth of the shell's Kohn–Sham level without a hole, and its final-state part is the rest, which is negative where the hole is better screened. Satellites, multiplets and vibrations are left out.", "method": "Plane-wave PAW DFT in VASP 6.6.1, in r²SCAN, RPBE and PBEsol, all on that one structure, with a cutoff of 450 eV, real-space projectors, Gaussian smearing of 0.15 eV, a shifted 3×3 mesh, and the Coulomb kernel cut off across the vacuum. The PAW files are Ni, Si_GW, C, N_GW and H. Each energy is the difference of two self-consistent total energies, with and without the hole (ΔSCF). The hole is spherical and has no spin, and the rest of the core is frozen. The runs have no spin. The electron goes to the Fermi level. Our own classical correction, for a charge and its mirror image with the calculated dipole, takes out the repulsion of the hole's periodic images. Charges are Bader's, from critic2, and count the hole's own. They're only a rough guide to a shift, since a hole makes its atom's basin swell, and the border between two atoms of one element moves easily. So a species' gain of Bader electrons overstates what the hole draws from the slab, most of all where its atom is bonded to the surface. A bond here is a distance within about 0.4 Å of the sum of two covalent radii.", "scale": "The calculation gives only differences, so each functional is made to match one measured line of each element, which no shift depends on: N 1s at 405.52 eV in NH3 gas (as given by Jana and Herbert, 2023); C 1s at 290.84 eV in CH4 gas (as given by Wang and Chong, 2025); Si 2p3/2 at 107.1 eV in SiH4 gas (our estimate from the 107.3 eV that Ozaki et al., 2016 give for Si 2p, which we take for the doublet's centre); Ni 2p3/2 at 852.8 eV from the Fermi level in NiAl (as given by Hsu et al., 1988).", "known_errors": "Our lab check was on faces of metals, clean and with atoms or small molecules. r²SCAN missed 19 measured shifts of the substrate's own top atoms by 0.07 eV on average, or 20% of their mean size (RPBE by 0.06 eV and PBEsol by 0.06 eV), and by 0.1 at most, and had the right sign in 15 of the 15 of 0.2 eV or more. It missed 34 binding energies by 0.20 eV on average, or 0.05% (RPBE by 0.26 eV and PBEsol by 0.27 eV), and by 0.7 at most. In a change of those from one species or surface to another it missed by 0.29 eV, or 23% of the changes' mean size. That met our own marks. It had no case like this one, with such a species on this sort of substrate, so these values' errors may be larger. The scale of Ni is set in a metallic crystal, and carries over to other materials less well. On such scales r²SCAN's binding energies of gases were off from measurements by -0.1 to +0.1 eV for Sn, -1.2 to -0.3 eV for Ti, -1.1 to -0.3 eV for Cr, +0.3 to +0.4 eV for Fe and +0.2 to +0.9 eV for Co (at most 0.3%), and no other element was tested. A distance between such a line and another element's has that error too, and shifts between like compounds should be surer. On the molecules by which we chose the PAW files, r²SCAN's shifts differed on average from those of all-electron PySCF, whose whole core relaxes, by 0.04 eV for N (1%; 8 molecules; 0.02 eV in the final-state part alone), 0.05 eV for C (1%; 10 molecules; 0.03 eV in the final-state part alone), 0.18 eV for Si (7%; 6 molecules; 0.11 eV in the final-state part alone) and 0.08 eV for Ni (8%; 3 molecules; 0.23 eV in the final-state part alone). In tests on Al, Cu or Ru, a line moved by 0.02 eV on average and 0.07 at most with the holes twice as far apart, at the same coverage (6 holes, in PBEsol); by 0.01 eV on average and 0.02 at most with a finer k-mesh (6 holes, in PBEsol); by 0.04 eV on average and 0.14 at most with a cutoff of 600 eV and exact projectors (6 holes, in r²SCAN). At the top of a tall species the holes' distance moved one by 0.11 eV. No thicker slab of a metal was tested. No shift of a surface species from a free molecule was checked against measurements, and such a one also has the error of the face's vacuum level. The lines are for this coverage, and include the field of the species in the other cells. In three PBEsol tests outside metals, a quarter of the coverage moved a line by 0.14 to 0.37 eV, or 14 to 27% of the species' change to the vacuum level. A line also depends on its structure: bonds 0.02 Å shorter moved one molecule's Hf 4f by 0.22 eV.", "substrate": {"about": "Its own lines are of a hole in a supercell of 96 atoms of the bulk crystal, at the slab's calculated lattice. The scales' crystals have lattices of their own, so even a pure metal's line can differ a little from the one that sets its scale.", "binding_energy_eV": {"Ni 2p3/2": {"r²SCAN": 853.74, "RPBE": 853.68, "PBEsol": 853.66}, "Si 2p3/2": {"r²SCAN": 99.57, "RPBE": 99.68, "PBEsol": 99.77}}, "clean_face's_work_function_eV": {"r²SCAN": 4.72, "RPBE": 4.54, "PBEsol": 4.73}, "work_function_with_the_species_in_r²SCAN_eV": 3.56}, "lines": [{"line": "N 1s", "atom": "N1", "which_is": "N in HNEt2, bonded to H and 2 C, and to Si of the surface", "atoms_like_it_with_itself": 1, "bond_lengths_ang": {"H": [1.03], "C": [1.5, 1.5], "surface Si": [1.95]}, "height_over_the_clean_face's_outermost_heavy_atom_ang": 1.8, "binding_energy_eV": {"r²SCAN": 400.7, "RPBE": 400.69, "PBEsol": 400.72}, "shifts": [{"from": "free HNEt2's N bonded to H and 2 C", "eV": {"r²SCAN": 0.98, "RPBE": 0.83, "PBEsol": 0.91}, "initial-state_part_in_r²SCAN_eV": 3.79, "final-state_part_in_r²SCAN_eV": -2.81}], "in_r²SCAN": {"bader_charge_without_and_with_the_hole_e": [-1.36, -1.31], "species'_gain_of_bader_electrons_with_the_hole": 0.38, "correction_for_the_hole's_images_already_included_eV": -0.03}}, {"line": "C 1s", "atom": "C2", "which_is": "C in HNEt2, bonded to 2 H, N and C", "atoms_like_it_with_itself": 2, "bond_lengths_ang": {"H": [1.09, 1.09], "N": [1.5], "C": [1.51]}, "height_over_the_clean_face's_outermost_heavy_atom_ang": 2.5, "binding_energy_eV": {"r²SCAN": 286.3, "RPBE": 286.28, "PBEsol": 286.24}, "shifts": [{"from": "free HNEt2's C bonded to 2 H, N and C", "eV": {"r²SCAN": -0.23, "RPBE": -0.37, "PBEsol": -0.32}, "initial-state_part_in_r²SCAN_eV": 2.0, "final-state_part_in_r²SCAN_eV": -2.23}], "in_r²SCAN": {"bader_charge_without_and_with_the_hole_e": [0.27, -0.81], "species'_gain_of_bader_electrons_with_the_hole": 0.34, "range_of_the_like_atoms'_initial-state_shifts_from_this_one_eV": [0.0, 0.11], "correction_for_the_hole's_images_already_included_eV": -0.06}}, {"line": "C 1s", "atom": "C3", "which_is": "C in HNEt2, bonded to 3 H and C", "atoms_like_it_with_itself": 2, "bond_lengths_ang": {"H": [1.09, 1.09, 1.1], "C": [1.51]}, "height_over_the_clean_face's_outermost_heavy_atom_ang": 3.2, "doubt": "With a hole in every cell the work function is under 2 eV, so the species probably draws too many electrons. In one such test, putting the holes twice as far apart cut those by 30%, and the line by 0.11 eV.", "binding_energy_eV": {"r²SCAN": 285.45, "RPBE": 285.45, "PBEsol": 285.36}, "shifts": [{"from": "free HNEt2's C bonded to 3 H and C", "eV": {"r²SCAN": -0.38, "RPBE": -0.52, "PBEsol": -0.48}, "initial-state_part_in_r²SCAN_eV": 1.66, "final-state_part_in_r²SCAN_eV": -2.04}], "in_r²SCAN": {"bader_charge_without_and_with_the_hole_e": [0.07, -1.1], "species'_gain_of_bader_electrons_with_the_hole": 0.33, "range_of_the_like_atoms'_initial-state_shifts_from_this_one_eV": [0.0, 0.07], "correction_for_the_hole's_images_already_included_eV": -0.1}}, {"line": "Si 2p3/2", "atom": "Si4", "which_is": "surface Si bonded to 4 Ni and Si, and to N of the species", "atoms_like_it_with_itself": 1, "bond_lengths_ang": {"Ni": [2.24, 2.34, 2.37, 2.41], "Si": [2.47], "species N": [1.95]}, "height_over_the_clean_face's_outermost_heavy_atom_ang": 0.0, "binding_energy_eV": {"r²SCAN": 99.81, "RPBE": 99.88, "PBEsol": 99.98}, "shifts": [{"from": "the substrate's own line", "eV": {"r²SCAN": 0.25, "RPBE": 0.21, "PBEsol": 0.21}, "initial-state_part_in_r²SCAN_eV": 0.16, "final-state_part_in_r²SCAN_eV": 0.09}], "in_r²SCAN": {"bader_charge_without_and_with_the_hole_e": [0.74, 0.0], "correction_for_the_hole's_images_already_included_eV": 0.0}}], "agreement_of_the_functionals": {"shifts_whose_sign_they_agree_on": 4, "shifts_whose_sign_they_disagree_on": 0, "their_mean_span": "0.12 eV, or 26% of the shifts' mean size"}, "clean_face's_top_atoms'_binding_energies_in_r²SCAN_eV": ["Si bonded to 4 Ni and Si, 0.0 Å deep: 98.99", "Si bonded to 5 Ni, 0.0 Å deep: 99.49", "Si bonded to 6 Ni and Si, 1.7 Å deep: 99.35"], "structure": {"about": "In Å, with z along the outward normal. The atoms with lines are numbered, and the rest of the species and the slab's nearest atoms follow.", "cell_ang": [[10.179, 0.0, 0.0], [0.0, 11.095, 0.0], [0.0, 0.0, 22.0]], "atoms": ["N1 0.00 0.00 0.00", "C2 1.25 0.52 0.64", "C3 -1.54 1.45 1.37", "Si4 -0.30 0.76 -1.78", "C -1.21 0.06 0.88", "C 1.59 -0.19 1.94", "H -0.77 1.86 2.02", "H -1.68 2.14 0.53", "H -2.48 1.42 1.92", "H -1.04 -0.63 1.72", "H -2.04 -0.35 0.29", "H 0.17 -0.99 -0.22", "H 1.12 1.59 0.77", "H 2.05 0.37 -0.09", "H 2.58 0.14 2.27", "H 0.88 0.02 2.74", "H 1.65 -1.27 1.79", "Ni -1.99 2.22 -1.85", "Ni -1.87 -0.31 -3.16", "Ni 0.59 2.95 -1.95", "Ni 0.68 -0.90 -3.23", "Si 1.61 1.30 -3.24", "Ni 3.12 2.19 -1.84", "Si -2.83 -1.96 -1.79", "Si 2.28 -1.99 -1.79", "Ni 0.57 -3.39 -1.84", "Si -0.99 3.21 -3.53", "Si 4.82 0.76 -1.77", "Si -0.25 0.23 -5.02", "Ni 3.23 -0.31 -3.20", "Si -2.69 4.46 -1.84", "Si -3.49 1.33 -3.27", "Si -0.94 -2.53 -3.27"]}, "run_times": ["the ground state of a slab in VASP, in PBEsol and then RPBE and then r²SCAN (96 atoms): 1,451 s on 16 vCPUs (AMD EPYC).", "a core hole of a slab in VASP, in PBEsol and then RPBE and then r²SCAN, 4 runs (96 atoms): 1,437 to 1,812 s each on 16 vCPUs (AMD EPYC)."]}